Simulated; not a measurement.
{"formula": "La2Co2O3Se2", "space_group": "I4/mmm", "property": "magnetic ground state among collinear orders", "method": {"name": "r²SCAN", "program": "dft", "known_error": "On insulators without a U in our tests, it told rightly whether a magnet has a net moment or is an antiferromagnet in 124 of 135, missed measured ordered moments by 0.4 μB on average, and gave an order to 9 of 22 that really have none. Its competing phases and elements may have used one too. Put on one zero, their energies agreed within 0.13 meV per atom in nine of ten, but about one magnetic run in fifty ended in another state."}, "notes": ["The moments are spins alone, and a site's is that within a sphere whose radius is about 0.4 of its atom's shortest bond.", "r²SCAN puts the magnetic metals Cr, Fe and Co too low in energy beside many of their compounds, so this crystal's energy above the hull may be too high."], "caution": "Some of these results are doubtful; see the notes after them.", "values": {"magnetic_order": "antiferromagnetic", "kind_of_order_is_decided_in_this_method": true, "net_moment_μB_per_formula_unit": 0.0, "site_moments_μB": {"Co": [2.38, -2.38], "Se": [0.12, -0.12, 0.0]}, "list_of_orders": [{"order": "the ground state's order (spins opposed in half of the Co–Co pairs at 2.85 Å, half at 4.03 Å and half at 9.37 Å)", "energy_meV_per_magnetic_atom": -70}, {"order": "spins opposed in all of the Co–Co pairs at 2.85 Å, none at 4.03 Å and all at 9.37 Å", "energy_meV_per_magnetic_atom": -24}, {"order": "spins opposed in all of the Co–Co pairs at 2.85 Å, none at 4.03 Å and none at 9.37 Å", "energy_meV_per_magnetic_atom": -24}, {"order": "spins opposed in none of the Co–Co pairs at 2.85 Å, none at 4.03 Å and all at 9.37 Å", "energy_meV_per_magnetic_atom": -0.2}, {"order": "parallel spins", "energy_meV_per_magnetic_atom": 0}, {"order": "spins opposed in half of the Co–Co pairs at 2.85 Å, all at 4.03 Å and none at 9.37 Å", "energy_meV_per_magnetic_atom": 37}]}, "structure": {"cell": {"a": 4.062, "c": 18.537}, "sites": [["La", "4e", 0, 0, 0.1834], ["Co", "4c", 0, 0.5, 0], ["O", "2a", 0, 0, 0], ["O", "4d", 0, 0.5, 0.25], ["Se", "4e", 0, 0, 0.4063]], "relaxed_in": "r²SCAN", "starting_structure": "a measured one from the Crystallography Open Database"}, "measured": ["The measured magnetic order is antiferromagnetic, noncollinear, with k = (1/2, 1/2, 0), at 10 K, by neutron diffraction, on a powder (Fuwa et al., Journal of the American Chemical Society, 2010).", "The measured ordered moment of its Co atoms is 3.5 μB, at 10 K, by neutron diffraction, on a powder (Fuwa et al., Journal of the American Chemical Society, 2010).", "A real order can be non-collinear, or repeat over a longer distance than any of the few arrangements that are calculated.", "An ordered moment that is measured by neutrons includes the orbital part, and in an antiferromagnet is lowered by zero-point fluctuations of the spins, while a calculated one is the spin within a sphere."], "ground_state": {"method": "r²SCAN", "program": "dft", "energy_above_hull_meV_per_atom": 33}, "notes_on_the_results": {"notes": ["By their coarse meshes of k-points, the list's energies can be several meV off.", "Spins are opposed in half of the Co–Co pairs at 2.87 Å and in half at 4.06 Å. The pairs that O bridges at over 140° are Co–O–Co at 4.06 Å (180°), all opposed.", "This is the lowest state found from nine collinear starts. The list's distances and energies, per Co, are from rougher runs with fewer k-points, on the structure relaxed from parallel spins. With the two compared states relaxed and with the full k-points, this state lies 78 meV per Co below parallel spins. The list leaves out further states, from +30 up. In the list, the states at −0.2 and 0 are metals.", "In its magnetic order, a distortion shifts atoms by up to 0.02 Å, which is averaged out in the structure that is given.", "Without a U, the gap in r²SCAN of a compound with moments on an open d shell can be several times too narrow."]}}